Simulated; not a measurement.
{"formula": "C14H16Cu2I2N2S", "space_group": "P-1", "property": "electric field gradients and quadrupole couplings", "method": {"name": "r²SCAN+rVV10", "program": "dft", "known_error": "In our tests on 74 crystals, 83 quadrupole couplings of various elements lay typically 10% from the measured ones, and within 25% four times in five, though small ones can be far off."}, "notes": ["The gradients are for atoms at rest. Vzz is the tensor's principal value of largest size. A coupling is the size of eQVzz/h, for the isotope's tabulated quadrupole moment Q (Stone, IAEA, INDC(NDS)-0833, 2021). A site's number counts its element's sites in the structure's order.", "Spin–orbit coupling is left out, which can move the gradients at and beside I. In our tests it moved some heavy elements' by next to nothing, and Bi's in Bi₂Se₃ by over half.", "Our tests had no ²H, and no ¹⁴N in a molecule. Where water or a CH₃, NH₃ or NH₄ group turns, a measured coupling is an average, and can be far smaller.", "The remaining notes are on the crystal's structure and ground state.", "r²SCAN binds monovalent Cu in halides too weakly against divalent Cu and the metal, by 0.3 to 0.5 eV for each Cu atom in our tests against measurement. So it makes the real CuCl, CuBr and CuI unstable, and halides with less Cu too stable.", "r²SCAN+rVV10 puts Cu's and Ag's filled d levels too high, so such a compound's gap is typically 0.6 to 1.1 eV too narrow, and can close."], "caution": "Some of these results are doubtful; see the notes after them.", "values": {"sites": {"N1": {"Vzz_1e21_V_per_m2": -6.37, "asymmetry": 0.02, "isotope": "14N", "quadrupole_coupling_size_MHz": 3.15, "highest_NQR_line_MHz": 2.37}, "N2": {"Vzz_1e21_V_per_m2": -6.42, "asymmetry": 0.01, "isotope": "14N", "quadrupole_coupling_size_MHz": 3.17, "highest_NQR_line_MHz": 2.39}, "H1": {"Vzz_1e21_V_per_m2": 2.67, "asymmetry": 0.02, "isotope": "2H", "quadrupole_coupling_size_MHz": 0.184, "highest_NQR_line_MHz": 0.139}, "H2": {"Vzz_1e21_V_per_m2": 2.78, "asymmetry": 0.04, "isotope": "2H", "quadrupole_coupling_size_MHz": 0.192, "highest_NQR_line_MHz": 0.146}, "H3": {"Vzz_1e21_V_per_m2": 2.81, "asymmetry": 0.05, "isotope": "2H", "quadrupole_coupling_size_MHz": 0.194, "highest_NQR_line_MHz": 0.148}, "H4": {"Vzz_1e21_V_per_m2": 2.91, "asymmetry": 0.06, "isotope": "2H", "quadrupole_coupling_size_MHz": 0.201, "highest_NQR_line_MHz": 0.154}, "H5": {"Vzz_1e21_V_per_m2": 2.65, "asymmetry": 0.03, "isotope": "2H", "quadrupole_coupling_size_MHz": 0.183, "highest_NQR_line_MHz": 0.139}, "H6": {"Vzz_1e21_V_per_m2": 2.85, "asymmetry": 0.08, "isotope": "2H", "quadrupole_coupling_size_MHz": 0.197, "highest_NQR_line_MHz": 0.152}, "H7": {"Vzz_1e21_V_per_m2": 2.85, "asymmetry": 0.07, "isotope": "2H", "quadrupole_coupling_size_MHz": 0.197, "highest_NQR_line_MHz": 0.151}, "H8": {"Vzz_1e21_V_per_m2": 2.67, "asymmetry": 0.04, "isotope": "2H", "quadrupole_coupling_size_MHz": 0.185, "highest_NQR_line_MHz": 0.14}, "H9": {"Vzz_1e21_V_per_m2": 2.74, "asymmetry": 0.06, "isotope": "2H", "quadrupole_coupling_size_MHz": 0.189, "highest_NQR_line_MHz": 0.145}, "H10": {"Vzz_1e21_V_per_m2": 2.84, "asymmetry": 0.08, "isotope": "2H", "quadrupole_coupling_size_MHz": 0.196, "highest_NQR_line_MHz": 0.151}, "H11": {"Vzz_1e21_V_per_m2": 2.77, "asymmetry": 0.04, "isotope": "2H", "quadrupole_coupling_size_MHz": 0.191, "highest_NQR_line_MHz": 0.145}, "H12": {"Vzz_1e21_V_per_m2": 2.75, "asymmetry": 0.04, "isotope": "2H", "quadrupole_coupling_size_MHz": 0.19, "highest_NQR_line_MHz": 0.144}, "H13": {"Vzz_1e21_V_per_m2": 2.79, "asymmetry": 0.04, "isotope": "2H", "quadrupole_coupling_size_MHz": 0.193, "highest_NQR_line_MHz": 0.147}, "H14": {"Vzz_1e21_V_per_m2": 2.74, "asymmetry": 0.03, "isotope": "2H", "quadrupole_coupling_size_MHz": 0.189, "highest_NQR_line_MHz": 0.144}, "H15": {"Vzz_1e21_V_per_m2": 2.75, "asymmetry": 0.04, "isotope": "2H", "quadrupole_coupling_size_MHz": 0.19, "highest_NQR_line_MHz": 0.144}, "H16": {"Vzz_1e21_V_per_m2": 2.86, "asymmetry": 0.04, "isotope": "2H", "quadrupole_coupling_size_MHz": 0.198, "highest_NQR_line_MHz": 0.15}, "Cu1": {"Vzz_1e21_V_per_m2": -5.33, "asymmetry": 0.15, "Vzz_axis": "towards a neighbouring N", "isotope": "63Cu", "quadrupole_coupling_size_MHz": 28.3, "highest_NQR_line_MHz": 14.2}, "Cu2": {"Vzz_1e21_V_per_m2": -4.82, "asymmetry": 0.25, "Vzz_axis": "towards a neighbouring N", "isotope": "63Cu", "quadrupole_coupling_size_MHz": 25.7, "highest_NQR_line_MHz": 13.0}, "C1": {"Vzz_1e21_V_per_m2": 3.86, "asymmetry": 0.04}, "C2": {"Vzz_1e21_V_per_m2": 2.52, "asymmetry": 0.8}, "C3": {"Vzz_1e21_V_per_m2": 2.66, "asymmetry": 0.15}, "C4": {"Vzz_1e21_V_per_m2": 2.38, "asymmetry": 0.44}, "C5": {"Vzz_1e21_V_per_m2": 2.55, "asymmetry": 0.14}, "C6": {"Vzz_1e21_V_per_m2": 3.04, "asymmetry": 0.77}, "C7": {"Vzz_1e21_V_per_m2": 2.54, "asymmetry": 0.45}, "C8": {"Vzz_1e21_V_per_m2": 2.38, "asymmetry": 0.82}, "C9": {"Vzz_1e21_V_per_m2": 0.83, "asymmetry": 0.43}, "C10": {"Vzz_1e21_V_per_m2": 2.52, "asymmetry": 0.17}, "C11": {"Vzz_1e21_V_per_m2": 0.81, "asymmetry": 0.57}, "C12": {"Vzz_1e21_V_per_m2": 2.77, "asymmetry": 0.13}, "C13": {"Vzz_1e21_V_per_m2": 3.76, "asymmetry": 0.1}, "C14": {"Vzz_1e21_V_per_m2": 3.0, "asymmetry": 0.77}, "S": {"Vzz_1e21_V_per_m2": -21.4, "asymmetry": 0.67, "isotope": "33S", "quadrupole_coupling_size_MHz": 35.9, "highest_NQR_line_MHz": 19.3}, "I1": {"Vzz_1e21_V_per_m2": 33.8, "asymmetry": 0.19, "isotope": "127I", "quadrupole_coupling_size_MHz": 563, "highest_NQR_line_MHz": 168}, "I2": {"Vzz_1e21_V_per_m2": 32.2, "asymmetry": 0.63, "isotope": "127I", "quadrupole_coupling_size_MHz": 535, "highest_NQR_line_MHz": 151}}}, "structure": {"cell": {"a": 9.236, "b": 10.191, "c": 10.195, "alpha": 103.69, "beta": 102.11, "gamma": 102.83}, "sites": [["N", "2i", 0.0698, 0.3883, 0.2911], ["N", "2i", 0.3545, 0.8736, 0.2179], ["H", "2i", 0.0383, 0.7447, 0.1619], ["H", "2i", 0.0437, 0.6121, 0.0148], ["H", "2i", 0.1056, 0.3037, 0.6144], ["H", "2i", 0.1697, 0.7239, 0.493], ["H", "2i", 0.1821, 0.8495, 0.7918], ["H", "2i", 0.2727, 0.5425, 0.7782], ["H", "2i", 0.2558, 0.5196, 0.0908], ["H", "2i", 0.2933, 0.7778, 0.9057], ["H", "2i", 0.2944, 0.9467, 0.5712], ["H", "2i", 0.3071, 0.1852, 0.6602], ["H", "2i", 0.3224, 0.4439, 0.5099], ["H", "2i", 0.3787, 0.4904, 0.3697], ["H", "2i", 0.3858, 0.6251, 0.5212], ["H", "2i", 0.3963, 0.8897, 0.7066], ["H", "2i", 0.4711, 0.905, 0.565], ["H", "2i", 0.4664, 0.4347, 0.7939], ["Cu", "2i", 0.1487, 0.2277, 0.2096], ["Cu", "2i", 0.2549, 0.0234, 0.1809], ["C", "2i", 0.0582, 0.3916, 0.641], ["C", "2i", 0.0824, 0.6302, 0.7621], ["C", "2i", 0.0963, 0.6246, 0.4193], ["C", "2i", 0.1001, 0.7196, 0.0831], ["C", "2i", 0.1499, 0.5221, 0.732], ["C", "2i", 0.1578, 0.5122, 0.3847], ["C", "2i", 0.1762, 0.7752, 0.8538], ["C", "2i", 0.2671, 0.7396, 0.1515], ["C", "2i", 0.3209, 0.5203, 0.4504], ["C", "2i", 0.3281, 0.6264, 0.1457], ["C", "2i", 0.4081, 0.9522, 0.6338], ["C", "2i", 0.4283, 0.2105, 0.715], ["C", "2i", 0.4838, 0.6526, 0.2118], ["C", "2i", 0.4966, 0.1013, 0.7125], ["S", "2i", 0.0811, 0.8436, 0.9825], ["I", "2i", 0.0768, 0.0475, 0.3496], ["I", "2i", 0.387, 0.2398, 0.1134]], "relaxed_in": "r²SCAN+rVV10", "starting_structure": "a measured one from the Crystallography Open Database"}, "ground_state": {"method": "r²SCAN+rVV10", "program": "dft", "energy_above_hull_meV_per_atom": 172, "magnetic_order": "none"}, "notes_on_the_results": {"notes": ["By Löwdin's projections, Cu1's d orbitals hold 9.82 electrons, and dxy + dx²−y² − (dxz + dyz)/2 − dz² is +0.05, with z along the axis of Vzz; Cu2's d orbitals hold 9.82 electrons, and dxy + dx²−y² − (dxz + dyz)/2 − dz² is +0.04, with z along the axis of Vzz. These counts move charge from anions to cations, so they compare only between sites with like neighbours, and to about 0.03 electron. A positive imbalance makes Vzz more positive, but uneven p orbitals, which aren't counted, often outweigh it.", "Where the asymmetry is near 1, Vzz's sign and axis say little."]}, "run_times": {"this_property": ["r²SCAN+rVV10 single point with electric field gradients (74 atoms, 48 k-points): 2.1 min on 16 vCPUs (Intel Xeon).", "r²SCAN+rVV10 single point (74 atoms, 48 k-points): 2.8 min on 16 vCPUs (Intel Xeon).", "Together these used 79 vCPU-minutes."]}}